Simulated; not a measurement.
{"formula": "PtAl2", "space_group": "Pnma", "property": "relaxed structure and formation energy", "method": {"name": "r²SCAN", "program": "dft", "known_error": "On alloys and other crystals with few anions or none in our tests, it missed measured formation enthalpies by 0.05 eV per atom and volumes by 1.5% on average. Its competing phases and elements may have used any of our builds. Put on one zero, their energies agreed within 0.13 meV per atom in nine of ten, but about one magnetic run in fifty ended in another state."}, "notes": ["A learned potential took the relaxation's first steps, and DFT finished it. No distortion of lower symmetry was looked for, except any that an order of spins or orbitals brings, so the crystal may be unstable against one.", "The values with spin–orbit coupling rest on a further run, with no atom moved. All the others leave it out.", "The hull is built from a list of measured and predicted phases of these elements, in the same method. Most of those were relaxed by a learned potential and then loosely by DFT, which in a few left the potential's cell as it was.", "In our tests the cohesive energies of 22 transition metals missed by 0.4 eV per atom on average, and a compound carries its elements' errors in proportion.", "The states at the Fermi level are averaged over about 0.1 eV.", "A label such as Al1 counts that element's sites, in the structure's order.", "The formation energy is relative to fcc Pt and fcc Al."], "structure": {"cell": {"a": 5.895, "b": 3.958, "c": 7.938}, "sites": [["Pt", "4c", 0.2471, 0.25, 0.1482], ["Al", "4c", 0.3454, 0.25, 0.4589], ["Al", "4c", 0.4433, 0.25, 0.8382]], "relaxed_in": "r²SCAN", "before_relaxation": {"source": "a calculated one from the Open Quantum Materials Database", "space_group": "Pnma", "cell": {"a": 6.024, "b": 3.937, "c": 7.99}, "sites": [["Pt", "4c", 0.2466, 0.25, 0.1474], ["Al", "4c", 0.3477, 0.25, 0.4565], ["Al", "4c", 0.4452, 0.25, 0.8387]]}}, "values": {"formation_energy_eV_per_atom": -0.864, "energy_above_hull_meV_per_atom": 102, "cohesive_energy_eV_per_atom": 5.15, "band_gap_eV": 0.0, "states_at_fermi_level_per_eV_per_atom": 0.27, "unenhanced_sommerfeld_coefficient_mJ_per_K2_per_mol_of_atoms": 0.64, "density_g_per_cm3": 8.93, "volume_Å3_per_atom": 15.44, "magnetic_order": "none", "formation_energy_with_spin_orbit_eV_per_atom": -0.854, "band_gap_with_spin_orbit_eV": 0.0, "states_at_fermi_level_with_spin_orbit_per_eV_per_atom": 0.27, "dimensions_of_bonding": 3, "is_polar": false, "nearest_neighbours_Å": {"Pt–Al": 2.52}, "neighbours": {"Pt": "9 Al at 2.52 to 2.73 Å", "Al1": "4 Pt (1 at 2.52, 1 at 2.53 and 2 at 2.54 Å) and 6 Al at 2.77 to 3.07 Å", "Al2": "5 Pt (2 at 2.69, 1 at 2.72 and 2 at 2.73 Å) and 10 Al at 2.78 to 3.32 Å"}, "shortest_distances_of_other_pairs_Å": {"Pt–Pt": 3.36}, "lowest_mixture_of_other_formulas": [{"formula": "Pt8Al21", "space_group": "I4_1/a", "share_of_atoms": 0.537, "formation_energy_eV_per_atom": -0.809, "structure_is_from": "the Materials Project"}, {"formula": "Pt2Al3", "space_group": "P-3m1", "share_of_atoms": 0.463, "formation_energy_eV_per_atom": -1.083, "structure_is_from": "the Materials Project"}], "energy_above_that_mixture_meV_per_atom": 72}, "measured": ["Measured on Al2Pt (Fm-3m): band gap 0 eV (a metal, no gap).", "Measured on PtAl2 (Fm-3m): density 7.963 g/cm³ (X-ray).", "Measured on Al2Pt (Fm-3m): formation enthalpy -252 kJ/mol (quoted from the de Boer and Pretorius compilations).", "Measured on Al2Pt (Fm-3m): formation enthalpy -252 kJ/mol, or -0.8706 eV/atom (quoted from the de Boer and Pretorius compilations).", "Measured on Al2Pt (Fm-3m): volume 17.20 Å³/atom (diffraction)."], "notes_on_the_results": {"notes": ["The crystal lies 102 meV per atom above another structure of this formula, a measured one (COD 9009032) in space group Fm-3m. That structure has a formation energy of −0.966 eV per atom and 17.1 Å³ per atom, and is listed with 3 atoms in its primitive cell. On its own mesh of k-points, that structure's gap is zero in r²SCAN.", "No lower state came from starting with parallel spins."]}, "run_times": {"relaxation_and_ground_state": ["The learned potential PET-MAD, first guess at the structure, which DFT may not use (12 atoms): 12 s on 4 vCPUs (AMD EPYC).", "r²SCAN single point, 4 runs (12 atoms): from 8 s (48 k-points, spin-polarised) to 34 s (200 k-points, spin-polarised, light settings) on 4 vCPUs, summing to 76 s.", "r²SCAN single point (12 atoms, 490 k-points): 9 s on 16 vCPUs (Intel Xeon).", "r²SCAN relaxation (12 atoms, 210 k-points, 10 steps): 13 s on 16 vCPUs (Intel Xeon).", "r²SCAN single point with band energies (12 atoms, 240 k-points, bands at 212 k-points): 12 s on 16 vCPUs (Intel Xeon).", "r²SCAN single point with density of states (12 atoms, 108 k-points, 864-point k-mesh for the density of states): 9 s on 16 vCPUs (Intel Xeon).", "r²SCAN+SOC single point with density of states (12 atoms, 108 k-points, 864-point k-mesh for the density of states): 17 s on 16 vCPUs (Intel Xeon).", "Together these used 22 vCPU-minutes."]}}